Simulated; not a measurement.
{"formula": "PbS", "space_group": "Fm-3m", "property": "phonon spectrum", "method": {"name": "harmonic phonons by finite displacements in r²SCAN+rVV10", "program": "The DFT code for the forces and phonopy 4.13 for the interpolation, with our own scripts for the force constants and sums", "known_error": "In our tests of r²SCAN on insulators without moments, the highest optical frequency at Γ, without any longitudinal shift, was typically 1.3% from the measured one (91 crystals) and the entropy at 298 K 1.2% (62), with nine in ten within about 6 and 4%, but one soft polar mode was 30% too low."}, "notes": ["The force constants are from frozen waves at 11 distinct wavevectors, on a superlattice that is at least 20 Å across.", "The LO–TO splitting is from Born charges and ε∞ found by perturbation theory with r²SCAN.", "The optical frequencies at Γ are without the shift of the longitudinal modes.", "The sums over the modes are given whether or not the crystal survives to each temperature, and leave out anharmonicity and thermal expansion.", "An instability between the calculated wavevectors could be missed, as could a weak one to a uniform strain.", "The Debye temperature is that of a Debye spectrum with the same mean frequency, and can lie far from the usual one, which rests on the sound waves.", "The dispersion's lines are in the reciprocal axes of the conventional cell, and run from Γ up to the wave that doubles the primitive cell. A point with * is interpolated, which is least sure for the lowest branches, and can make a real mode imaginary. At ζ = 0 the longitudinal modes have their shift for that direction.", "The vibrations are calculated without spin–orbit coupling, which can shift them with such heavy atoms.", "The remaining notes are on the crystal's structure and ground state.", "The ground state's two gaps alone don't show whether spin–orbit coupling has inverted the bands.", "Without spin–orbit coupling, the gap in r²SCAN+rVV10 of a compound of Pb, Bi or Po can be far wider than the real one, as it is in PbTe and Bi₂Te₃.", "With spin–orbit coupling a gap in r²SCAN+rVV10 is usually too narrow, unless the bands are inverted, so it needn't be nearer the real one than the gap without."], "values": {"has_imaginary_modes": false, "highest_frequency_cm-1": 246, "optical_frequencies_at_gamma_cm-1": [61, 61, 61], "highest_longitudinal_frequency_at_gamma_cm-1": 225, "frequencies_at_zone_boundary_cm-1": {"X": [41, 41, 56, 88, 88, 99], "L": [51, 51, 109, 199, 199, 239]}, "dispersion_cm-1": {"(ζ, 0, 0)": {"ζ = 0": [0, 0, 0, 61, 61, 225], "ζ = 1/4*": [19, 19, 54, 77, 77, 242], "ζ = 1/2": [33, 33, 81, 92, 92, 218], "ζ = 3/4*": [41, 41, 73, 92, 92, 165], "ζ = 1": [41, 41, 56, 88, 88, 99]}, "(ζ, ζ, 0)": {"ζ = 0": [0, 0, 0, 61, 61, 225], "ζ = 1/4": [28, 34, 65, 93, 158, 235], "ζ = 1/2": [48, 49, 94, 106, 193, 229], "ζ = 3/4": [47, 57, 73, 104, 157, 190], "ζ = 1": [41, 41, 56, 88, 88, 99]}, "(ζ, ζ, ζ)": {"ζ = 0": [0, 0, 0, 61, 61, 225], "ζ = 1/8*": [22, 22, 41, 106, 106, 227], "ζ = 1/4*": [37, 37, 76, 162, 162, 240], "ζ = 3/8*": [47, 47, 98, 191, 191, 245], "ζ = 1/2": [51, 51, 109, 199, 199, 239]}}, "density_of_states": {"bin_width_cm-1": 20, "percent_of_modes": [0, 5, 29, 6, 12, 9, 5, 6, 7, 8, 5, 8, 1]}, "mean_frequency_cm-1": 113, "mean_frequency_by_element_cm-1": {"Pb": 60, "S": 165}, "debye_temperature_of_the_mean_frequency_K": 216, "widest_gap_cm-1": 0, "zero_point_energy_meV_per_atom": 21.0, "vibrational_free_energy_meV_per_atom": {"50 K": 19, "100 K": 11, "200 K": -18, "298 K": -60, "600 K": -230, "1000 K": -517}, "vibrational_entropy_J_per_K_mol_atoms": {"50 K": 9.2, "100 K": 20.5, "200 K": 35.6, "298 K": 45.1, "600 K": 62.2, "1000 K": 74.9}, "isochoric_heat_capacity_J_per_K_mol_atoms": {"50 K": 12.8, "100 K": 19.6, "200 K": 23.3, "298 K": 24.2, "600 K": 24.7, "1000 K": 24.9}, "isochoric_specific_heat_at_298_K_J_per_g_K": 0.202, "mean_on_site_force_constant_N_per_m": {"Pb": 52, "S": 56}, "rms_displacement_along_one_axis_at_298_K_Å": {"Pb": 0.12, "S": 0.113}, "rms_displacement_along_one_axis_at_0_K_Å": {"Pb": 0.039, "S": 0.06}}, "measured": ["The measured heat capacity is 24.75 J/(K·mol of atoms), at 298 K (quoted by the CRC Handbook of Chemistry and Physics, 2000).", "The measured standard entropy is 45.85 J/(K·mol of atoms), at 298 K (assessed by Robie and Hemingway, U.S. Geological Survey Bulletin 2131, 1995).", "The measured highest zone-centre phonon that isn't an LO mode is 65 cm⁻¹, at 300 K (quoted by Zhang et al., Physical Review B, 2009).", "A measured heat capacity is at constant pressure, and so tends to lie above one at constant volume. It also includes any share of the spins and of the conduction electrons.", "A measured entropy includes any share of the spins and of the conduction electrons, and what expansion adds, which a value at a fixed volume leaves out.", "A measured frequency includes anharmonicity, which a harmonic one leaves out, and a mode that the measurement doesn't see can lie higher.", "Measured: Debye temperature 225 K (cubic NaCl, calorimetric, three-dimensional Debye fit, 50 K to room temperature).", "Measured: Debye temperature 225 K (cubic NaCl, calorimetric, 3-D Debye fit to heat capacity, 50 K to room temperature).", "Measured: Debye temperature 227 K (cubic, single crystal).", "Measured: heat capacity 49 J/(mol K) (298 K).", "Measured: heat capacity 49.48 J/(mol K), or 24.74 J/(K·mol of atoms) (galena, 298 K).", "Measured: heat capacity 50.2 J/(mol K), or 25.1 J/(K·mol of atoms) (273 K).", "Measured: highest zone-centre phonon 65.04 cm⁻¹ (300 K, zone-centre TO phonon).", "Measured: standard entropy 91.3 J/(mol K) (cubic, 298 K).", "Measured: standard entropy 91.3 J/(mol K), or 45.6 J/(K·mol of atoms) (cubic, 298 K).", "Measured: standard entropy 91.2 J/(mol K) (298.15 K, evaluated compilation).", "Measured: zone-centre LO phonon 212 cm⁻¹ (cubic)."], "structure": {"cell": {"a": 5.941}, "sites": [["Pb", "4a", 0, 0, 0], ["S", "4b", 0.5, 0.5, 0.5]], "relaxed_in": "r²SCAN+rVV10", "starting_structure": "a calculated one from the Materials Project"}, "ground_state": {"method": "r²SCAN+rVV10", "program": "dft", "energy_above_hull_meV_per_atom": 0, "magnetic_order": "none"}, "notes_on_the_results": {"notes": ["The zone's boundary is listed only where a wave doubles the cell. The softest mode there has 99% of its kinetic energy on Pb, and moves the atoms mostly across the wavevector. Pb moves furthest.", "The spectrum has no gap wider than 6 cm⁻¹.", "The remaining notes are on the crystal's structure and ground state.", "The crystal's relaxation began in space group Pnma with 8 atoms in the primitive cell, and ended within 0.03 Å of the higher symmetry of space group Fm-3m."]}, "run_times": {"this_property": ["r²SCAN+rVV10 single point, 6 runs: from 5 s (2 atoms, 1,024 k-points) to 19 s (4 atoms, 512 k-points) on 4 vCPUs (AMD EPYC), summing to 69 s.", "r²SCAN+rVV10 single point, 11 runs: from 11 s (8 atoms, 256 k-points) to 24 s (16 atoms, 128 k-points) on 16 vCPUs (AMD EPYC), summing to 3.3 min.", "r²SCAN DFPT permittivity and Born charges with their ground state (2 atoms, 9×9×9 k-mesh, further k-points of its own for the field's response): 24 s on 4 vCPUs (AMD EPYC).", "phonopy, phonon spectrum and thermal properties from given force constants (2 atoms): 3 s on 4 vCPUs (AMD EPYC).", "phonopy, phonon density of states from given force constants (2 atoms): 4 s on 4 vCPUs (AMD EPYC).", "phonopy, phonon dispersion from given force constants (2 atoms): 2 s on 4 vCPUs (AMD EPYC).", "Together these used 59 vCPU-minutes."]}}